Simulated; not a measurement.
{"formula": "RbMnP", "space_group": "P4/nmm", "property": "lattice thermal conductivity", "of": {"temperature_K": 300}, "method": {"name": "the phonons' Boltzmann equation with three-phonon, four-phonon and isotope scattering but none by spins, and wave-like tunnelling between branches, on forces from r²SCAN+rVV10", "program": "The DFT code, phono3py 4.13 and FourPhonon 1.3, with our own scripts for the force constants", "known_error": "In our test of r²SCAN near 300 K on 44 crystals that are bonded in three dimensions, it lay typically 13% above single crystals' measured values and 50% above polycrystals', and one in ten was off by a factor of 2. None of those was a metal or a magnet, or held hydrogen."}, "notes": ["The crystal is taken as perfectly ordered, and any mixing of its elements on one kind of site, as in a solid solution, would usually lower the conductivity, and greatly if their masses differ widely.", "The conductivity is a mean over directions, for the perfect lattice as it is at 0 K, whether or not that survives to this temperature.", "The force constants were fitted to the forces in 54 randomly displaced supercells, with Born charges found by perturbation theory with PBEsol+U, on the crystal as relaxed in that, with a U of 3.9 eV on Mn.", "The forces are those of the antiferromagnetic state that was calculated, at 0 K. Heat that the spins carry is left out, and so is their scattering of phonons. That scattering would lower the lattice's part, above all where the spins are disordered. In our test at 300 K, MnF₂, MnO and MnTe, and NiO and Fe₂O₃ with a U, came out at 0.7 to 1.4 times their measured conductivities, but Cr₂O₃ at 3.4 times.", "The strongest bonds set the cubic forces' share, which says little of a loosely held atom.", "The carriers' medians are weighted by the heat that each mode carries, and that of the free path needn't be the product of the other two. These medians follow whichever modes still carry the heat, so more scattering can raise them.", "The carriers' speed along a direction is only its part that way, and the figures that name no direction are of the mean.", "Branches are counted from the lowest at each wavevector.", "The phonons' mesh has 2,025 wavevectors, and a listed mode's share of the heat is that of all its equivalent wavevectors together. The modes nearest Γ also stand for the longer waves that the mesh misses, so their shares, and those of the lowest frequencies, depend on the mesh.", "Tunnelling between branches is in the conductivity, and is left out of the shares of the heat and of the medians.", "The grains' walls are taken to scatter every phonon. The values by axis within one grain include tunnelling.", "The heat capacity and the diffusivity too are the vibrations' alone.", "Wavevectors q are in the reciprocal axes of the conventional cell.", "The remaining notes are on the crystal's structure and ground state.", "Without a U, the gap in r²SCAN+rVV10 of a compound with moments on an open d shell can be several times too narrow.", "r²SCAN+rVV10 can choose the wrong magnetic order, or give one to a crystal that really has none."], "caution": "The crystal's structure or ground state is in some doubt; see the notes after the results.", "values": {"conductivity_W_per_m_K": 5.9, "conductivity_by_axis_W_per_m_K": {"a": 7.9, "b": 7.9, "c": 1.8}, "isotopically_pure_conductivity_W_per_m_K": 5.9, "conductivity_in_100_nm_grains_W_per_m_K": 3.7, "conductivity_by_axis_within_one_100_nm_grain_W_per_m_K": {"a": 4.9, "b": 4.9, "c": 1.1}, "frequency_below_which_heat_is_carried_in_100_nm_grains_cm-1": {"50%": 60, "90%": 137}, "percent_of_heat_by_the_lowest_three_branches_in_100_nm_grains": 69, "lattice_thermal_diffusivity_mm2_per_s": 3.6, "isochoric_heat_capacity_MJ_per_m3_K": 1.62, "heat_carriers": {"median_free_path_nm": 55, "median_speed_km_per_s": 2.2, "median_lifetime_ps": 21, "percent_of_heat_capacity_that_carries_half_the_heat": 1.7}, "heat_carriers_along_the_best_direction": {"median_speed_km_per_s": 1.8, "median_lifetime_ps": 21, "percent_of_heat_capacity_that_carries_half_the_heat": 1.1}, "heat_carriers_along_the_worst_direction": {"median_speed_km_per_s": 0.95, "median_lifetime_ps": 30, "percent_of_heat_capacity_that_carries_half_the_heat": 0.54}, "frequency_below_which_heat_is_carried_cm-1": {"50%": 50, "90%": 120}, "percent_of_heat_by_frequency_cm-1": {"0 to 20": 7, "20 to 40": 33, "40 to 60": 24, "60 to 80": 17, "80 to 100": 6, "100 to 120": 3, "120 to 140": 4, "140 to 160": 2, "over 160": 4}, "percent_of_heat_by_branch": {"1": 29, "2": 24, "3": 26, "4": 2, "5": 4, "6": 2, "7 to 18": 12}, "modes_that_carry_the_most_heat": [{"branch": 3, "at": "q = (1/15, 0, 0)", "equivalent_wavevectors": 4, "frequency_cm-1": 24, "speed_km_per_s": 4.4, "lifetime_ps": 110, "percent_of_heat": 4.3}, {"branch": 3, "at": "q = (1/15, 0, 1/9)", "equivalent_wavevectors": 8, "frequency_cm-1": 27, "speed_km_per_s": 4.1, "lifetime_ps": 69, "percent_of_heat": 3.6}, {"branch": 3, "at": "q = (1/15, 1/15, 1/9)", "equivalent_wavevectors": 8, "frequency_cm-1": 35, "speed_km_per_s": 4.1, "lifetime_ps": 42, "percent_of_heat": 1.9}, {"branch": 2, "at": "q = (1/15, 1/15, 1/9)", "equivalent_wavevectors": 8, "frequency_cm-1": 25, "speed_km_per_s": 2.9, "lifetime_ps": 74, "percent_of_heat": 1.7}, {"branch": 3, "at": "q = (1/15, 1/15, 0)", "equivalent_wavevectors": 4, "frequency_cm-1": 33, "speed_km_per_s": 4.3, "lifetime_ps": 51, "percent_of_heat": 1.5}, {"branch": 2, "at": "q = (1/15, 0, 0)", "equivalent_wavevectors": 4, "frequency_cm-1": 16, "speed_km_per_s": 3.0, "lifetime_ps": 88, "percent_of_heat": 1.5}, {"branch": 2, "at": "q = (2/15, 1/15, 1/9)", "equivalent_wavevectors": 16, "frequency_cm-1": 36, "speed_km_per_s": 2.6, "lifetime_ps": 43, "percent_of_heat": 1.4}, {"branch": 3, "at": "q = (2/15, 0, 1/9)", "equivalent_wavevectors": 8, "frequency_cm-1": 48, "speed_km_per_s": 3.9, "lifetime_ps": 34, "percent_of_heat": 1.2}], "heat_capacity_weighted_anharmonic_linewidth_percent_of_frequency": 0.97, "cubic_forces_at_classical_thermal_displacements_percent_of_harmonic": 21, "four_phonon_percent_of_heat_carrying_phonons_scattering": 9, "tunnelling_percent_of_conductivity": 1}, "structure": {"origin_choice": 2, "cell": {"a": 4.233, "c": 8.051}, "sites": [["Rb", "2c", 0.25, 0.25, 0.3554], ["Mn", "2a", 0.75, 0.25, 0], ["P", "2c", 0.25, 0.25, 0.8357]], "relaxed_in": "r²SCAN+rVV10", "starting_structure": "a calculated one from the Materials Project"}, "ground_state": {"method": "r²SCAN+rVV10", "program": "dft", "energy_above_hull_meV_per_atom": 0, "magnetic_order": "antiferromagnetic"}, "notes_on_the_results": {"notes": ["The conductivity would be 11% higher without four-phonon scattering, and 3% lower in the relaxation-time approximation.", "Our own correction for the longest sound waves, which phono3py's mesh samples poorly, gives 8% of the conductivity.", "By the fitted force constants, the lowest optical mode at Γ is 80 cm⁻¹, moving the atoms mostly perpendicular to c, with 98% of its kinetic energy on Rb; and the lowest mode of the waves that double the cell, at Z, is 28 cm⁻¹, moving the atoms mostly perpendicular to c, with 41% of its kinetic energy on Rb, 38% on Mn and 21% on P. Under 40 cm⁻¹ the fit can be off by tens of cm⁻¹, and can hide a weak instability. A mode can be low because its atoms are heavy, so these shares needn't show which atom is held most loosely.", "A separate calculation of its harmonic spectrum, by frozen waves, found no imaginary mode at its own wavevectors.", "The remaining notes are on the crystal's structure and ground state.", "The crystal's relaxation moved far from the starting structure.", "The crystal's strongest bonds, judged by their lengths, formed layers before its relaxation, and now form a three-dimensional network."]}, "run_times": {"this_property": ["Drawing of randomly displaced supercells: 1 s on 4 vCPUs (AMD EPYC).", "r²SCAN+rVV10 single point, 58 runs (spin-polarised): from 10 s (36 atoms, 6 k-points) to 69 s (60 atoms, 18 k-points) on 16 vCPUs (AMD EPYC), summing to 19 min.", "PBEsol+U single point, 2 runs (12 atoms, spin-polarised): 5 s (32 k-points) and 10 s (144 k-points) on 4 vCPUs (AMD EPYC).", "PBEsol+U relaxation (12 atoms, 32 k-points, spin-polarised, 5 steps): 8 s on 4 vCPUs (AMD EPYC).", "PBEsol+U single point with band energies (12 atoms, 144 k-points, bands at 42 k-points, spin-polarised): 12 s on 16 vCPUs (AMD EPYC).", "PBEsol+U single point with band energies (12 atoms, 144 k-points, bands at 3 k-points, spin-polarised): 12 s on 4 vCPUs (AMD EPYC).", "PBEsol+U DFPT permittivity and Born charges with their ground state (12 atoms, 72 k-points, 243-point k-mesh for the density and further k-points of its own for the field's response, spin-polarised): 64 s on 16 vCPUs (AMD EPYC).", "phono3py and FourPhonon, phonon Boltzmann transport with three-phonon scattering and randomly sampled four-phonon processes, after a fit of force constants to given forces (6 atoms, 2,025 three-phonon q-points): 3.5 min on 16 vCPUs (Intel Xeon).", "Together these used 6.4 vCPU-hours."]}}